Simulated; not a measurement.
{"material": "amorphous Hf₀.₈Mg₀.₂O₁.₁N₀.₄₇ on Si", "family": "amorphous insulators on silicon, germanium and other cubic channels", "design": {"channel": "Si", "host": "Hf", "guest": "Mg", "share": 0.2, "nitrogen": 0.3}, "what": "one periodic stack of amorphous Hf₀.₈Mg₀.₂O₁.₁N₀.₄₇ and Si(001), with two interfaces", "formula": "Hf37Mg9N26O60Si88", "method": "A stack is periodic, with two abrupt interfaces on Si(001), and has no native oxide, interlayer, hydrogen or fixed charge. The insulator has just enough extra anions to take the electrons of the faces' cut bonds. The insulator was melted and quenched between the faces by the learned potential PET-MAD, with every mass set to 25 u, under restraints that keep the channel whole, its back bonds free of anions, the anions apart and the film unpolarised. Then r²SCAN relaxed it for up to about eight steps at one k-point, with the channel's inner planes held, and lined up the two sides by the potentials at their atoms. The insulator's edges are medians over 6 cells of the glass alone, which PET-MAD quenched and r²SCAN relaxed. They are from PBE0 with 1/ε∞ of exact exchange, in one snapshot of PET-MAD's zero-point and 300 K vibrations. The channel's edges are HSE06's at r²SCAN's lattice, with the valence edge raised as spin–orbit coupling raises r²SCAN's. The code is our DFT code, but for the channel's lattice and spin–orbit shift and the glass's ε∞, which are VASP's.", "check_against_measurements": {"summary": "This method failed its check, against internal photoemission from one group on 12 channels and photoemission from seven groups on silicon. Between channels, a change in the insulator's conduction edge over the channel's valence edge was 0.68 eV off (root mean square), where 0.5 was allowed and predicting no change gives 0.70. A change of insulator was 0.69 eV off for electrons, against 0.64, and 0.87 for holes, against 0.92. Without silica, both were about twice as far off as predicting no change. Against internal photoemission, the conduction edges of insulators other than silica lay 0.5 eV too low on silicon, on average, and 0.5 eV too high on germanium. Barriers for holes were 0.7 eV too high on average, and Al₂O₃'s and HfO₂'s on silicon 0.9 to 2.3 eV too high. Nine of the alloy channels weren't compared, SiGe among them. The channel's gap, which the barrier for electrons subtracts, is unchecked, as are the density, the permittivity and the bonds.", "properties": {}}, "caveats": ["The potential feels no long-range field, and it sets where the ions near the interface end up, and so the interface's dipole. Melting eight pairs again in r²SCAN moved their mean barriers by up to 0.7 eV, and the standard errors leave that out.", "A stack has a gap if r²SCAN gives it over 0.3 eV at its one k-point. The others are averaged in, and the mean is unsound if they are the majority.", "By our own rule, a cell is partly crystallised if its cations' strongest Bragg peak is over half a perfect crystal's. Glassy ones have 0.15 to 0.4 of it, and some lie between.", "The hybrid's gaps of these glasses can miss those of real films by about 2 eV either way. Silica's is 9.9 eV against a measured 8.9 (Afanas'ev and Stesmans, 2000)."], "against_photoemission": "This very pair wasn't compared. In the check's HfO₂ on Si, the insulator's conduction edge over the channel's valence edge is 0.65 eV below the median of 3 series of measurements (whose values span 0.1 eV), and the barrier for holes is 1.12 eV above the median of 6 series of measurements (whose values span 0.6 eV). In the check's Hf₀.₉Si₀.₁O₂ on Si, the insulator's conduction edge over the channel's valence edge is 0.25 eV below one group's measured value, and the barrier for holes is 0.63 eV above one group's measured value. Nitrogen moves the valence edge, and this design may miss by another amount.", "this_stack": {"electron_barrier_ev": 1.175, "hole_barrier_ev": 2.192, "r2scan_gap_at_one_k_point_ev": 1.271}, "mean_of_all_stacks": {"electron_barrier_ev": 1.216, "hole_barrier_ev": 2.153, "percent_with_a_gap": 80.0}, "partly_crystallised": false, "strongest_bragg_peak_of_the_cations": 0.209, "mean_atom_of_the_channel_faces": {"bonds_to_insulator_anions": 2.0, "bonds_to_insulator_cations": 0.062, "bonds_along_the_face": 0.0, "share_with_under_four_bonds": 0.0}, "largest_force_left_ev_angstrom": 0.07, "quench_ps": 13.8, "structure_from_learned_potential": {"lattice_angstrom": [[10.88, 0.0, 0.0], [0.0, 10.88, 0.0], [0.0, 0.0, 29.794]], "sites_fractional": [["Si", 0.0168, 0.0176, 0.4497], ["Si", 0.2295, 0.236, 0.4545], ["Si", 0.0294, 0.5231, 0.4585], ["Si", 0.238, 0.7265, 0.456], ["Si", 0.517, 0.0381, 0.4678], ["Si", 0.7502, 0.2328, 0.4604], ["Si", 0.5248, 0.5376, 0.4559], ["Si", 0.7433, 0.7427, 0.4534], ["Si", 0.1236, 0.378, 0.4102], ["Si", 0.3781, 0.1251, 0.4135], ["Si", 0.1282, 0.8688, 0.4108], ["Si", 0.3809, 0.6309, 0.4083], ["Si", 0.6339, 0.3792, 0.4166], ["Si", 0.8739, 0.1277, 0.4081], ["Si", 0.6169, 0.8854, 0.4163], ["Si", 0.8832, 0.6265, 0.4114], ["Si", 0.0003, 0.253, 0.3643], ["Si", 0.2547, 0.9996, 0.3664], ["Si", 0.0003, 0.7517, 0.3644], ["Si", 0.2529, 0.5005, 0.3651], ["Si", 0.5027, 0.255, 0.3683], ["Si", 0.7459, 0.9981, 0.3663], ["Si", 0.5047, 0.7594, 0.3654], ["Si", 0.7537, 0.5, 0.3669], ["Si", 0.125, 0.125, 0.3195], ["Si", 0.375, 0.375, 0.3195], ["Si", 0.125, 0.625, 0.3195], ["Si", 0.375, 0.875, 0.3195], ["Si", 0.625, 0.125, 0.3195], ["Si", 0.875, 0.375, 0.3195], ["Si", 0.625, 0.625, 0.3195], ["Si", 0.875, 0.875, 0.3195], ["Si", 0.0, 0.0, 0.2739], ["Si", 0.25, 0.25, 0.2739], ["Si", 0.0, 0.5, 0.2739], ["Si", 0.25, 0.75, 0.2739], ["Si", 0.5, 0.0, 0.2739], ["Si", 0.75, 0.25, 0.2739], ["Si", 0.5, 0.5, 0.2739], ["Si", 0.75, 0.75, 0.2739], ["Si", 0.125, 0.375, 0.2282], ["Si", 0.375, 0.125, 0.2282], ["Si", 0.125, 0.875, 0.2282], ["Si", 0.375, 0.625, 0.2282], ["Si", 0.625, 0.375, 0.2282], ["Si", 0.875, 0.125, 0.2282], ["Si", 0.625, 0.875, 0.2282], ["Si", 0.875, 0.625, 0.2282], ["Si", 0.0, 0.25, 0.1826], ["Si", 0.25, 0.0, 0.1826], ["Si", 0.0, 0.75, 0.1826], ["Si", 0.25, 0.5, 0.1826], ["Si", 0.5, 0.25, 0.1826], ["Si", 0.75, 0.0, 0.1826], ["Si", 0.5, 0.75, 0.1826], ["Si", 0.75, 0.5, 0.1826], ["Si", 0.125, 0.125, 0.1369], ["Si", 0.375, 0.375, 0.1369], ["Si", 0.125, 0.625, 0.1369], ["Si", 0.375, 0.875, 0.1369], ["Si", 0.625, 0.125, 0.1369], ["Si", 0.875, 0.375, 0.1369], ["Si", 0.625, 0.625, 0.1369], ["Si", 0.875, 0.875, 0.1369], ["Si", 0.9986, 0.9997, 0.0913], ["Si", 0.2418, 0.2578, 0.0915], ["Si", 0.9982, 0.501, 0.0883], ["Si", 0.2479, 0.7513, 0.089], ["Si", 0.5009, 0.9985, 0.0889], ["Si", 0.7494, 0.2469, 0.0902], ["Si", 0.4948, 0.5046, 0.0931], ["Si", 0.7511, 0.748, 0.0879], ["Si", 0.1178, 0.3755, 0.0403], ["Si", 0.3683, 0.1321, 0.0492], ["Si", 0.1222, 0.8796, 0.0434], ["Si", 0.3753, 0.6244, 0.0436], ["Si", 0.6162, 0.3776, 0.0495], ["Si", 0.8667, 0.1106, 0.0435], ["Si", 0.621, 0.8676, 0.0398], ["Si", 0.8777, 0.6226, 0.0391], ["Si", 0.0047, 0.2218, 0.9984], ["Si", 0.2314, 0.031, 0.0015], ["Si", 0.9863, 0.7743, 0.9939], ["Si", 0.2755, 0.4785, 0.998], ["Si", 0.4724, 0.2732, 0.0037], ["Si", 0.7699, 0.9563, 0.9918], ["Si", 0.5191, 0.7178, 0.9934], ["Si", 0.7173, 0.5105, 0.0007], ["O", 0.4086, 0.9705, 0.6133], ["Hf", 0.9126, 0.8327, 0.8969], ["Mg", 0.2858, 0.4769, 0.5205], ["O", 0.201, 0.4956, 0.8543], ["O", 0.4712, 0.1439, 0.7961], ["O", 0.1667, 0.4589, 0.6908], ["O", 0.7555, 0.8428, 0.6519], ["Hf", 0.8575, 0.4308, 0.9017], ["O", 0.1581, 0.6021, 0.4745], ["N", 0.744, 0.5651, 0.8746], ["O", 0.3899, 0.4631, 0.7512], ["O", 0.9269, 0.3561, 0.8443], ["O", 0.2715, 0.2809, 0.7894], ["N", 0.9626, 0.0283, 0.5876], ["N", 0.6116, 0.6275, 0.7611], ["N", 0.7784, 0.8439, 0.7445], ["Mg", 0.3262, 0.8492, 0.9202], ["Hf", 0.6749, 0.1589, 0.5469], ["O", 0.5451, 0.1458, 0.7125], ["Hf", 0.1302, 0.6232, 0.9018], ["O", 0.9706, 0.4771, 0.5051], ["Hf", 0.4059, 0.1248, 0.6546], ["Hf", 0.8765, 0.9144, 0.6919], ["O", 0.3773, 0.2192, 0.886], ["O", 0.9637, 0.6664, 0.678], ["N", 0.9828, 0.9936, 0.8847], ["O", 0.0618, 0.2512, 0.6706], ["Hf", 0.6025, 0.6371, 0.5482], ["O", 0.3061, 0.9633, 0.7871], ["Hf", 0.1616, 0.3653, 0.6197], ["N", 0.638, 0.1332, 0.4775], ["O", 0.5491, 0.9031, 0.7841], ["N", 0.2771, 0.2923, 0.5045], ["O", 0.8203, 0.3396, 0.7092], ["Hf", 0.4635, 0.2867, 0.7555], ["Hf", 0.178, 0.2761, 0.7266], ["O", 0.5005, 0.5439, 0.5929], ["O", 0.7145, 0.6027, 0.6739], ["Hf", 0.9938, 0.5319, 0.7244], ["O", 0.9729, 0.9785, 0.501], ["O", 0.7245, 0.7523, 0.5794], ["N", 0.7353, 0.5114, 0.5719], ["Hf", 0.5742, 0.607, 0.9033], ["N", 0.3731, 0.3678, 0.975], ["O", 0.2142, 0.7746, 0.7021], ["N", 0.0849, 0.1117, 0.7467], ["Hf", 0.109, 0.3437, 0.8318], ["N", 0.9254, 0.244, 0.9461], ["O", 0.7214, 0.2695, 0.8856], ["Hf", 0.6, 0.9029, 0.6114], ["N", 0.0376, 0.2741, 0.5773], ["O", 0.5966, 0.3739, 0.6741], ["O", 0.9923, 0.5233, 0.9241], ["N", 0.3464, 0.688, 0.7845], ["Hf", 0.4755, 0.5565, 0.803], ["O", 0.8138, 0.7949, 0.4966], ["Hf", 0.6942, 0.4711, 0.7307], ["O", 0.1143, 0.1309, 0.4677], ["O", 0.0322, 0.3571, 0.7616], ["Hf", 0.8883, 0.3935, 0.5567], ["O", 0.3964, 0.9738, 0.873], ["Hf", 0.8714, 0.8791, 0.5538], ["Hf", 0.6882, 0.2063, 0.6729], ["Hf", 0.7228, 0.9527, 0.7952], ["O", 0.0707, 0.7546, 0.9471], ["O", 0.0717, 0.8782, 0.7858], ["O", 0.9639, 0.7604, 0.5929], ["Hf", 0.8474, 0.6347, 0.6218], ["O", 0.5361, 0.2813, 0.5618], ["O", 0.2476, 0.5413, 0.9473], ["Hf", 0.0073, 0.029, 0.8174], ["O", 0.3191, 0.9876, 0.9593], ["O", 0.9599, 0.4906, 0.6125], ["N", 0.307, 0.2372, 0.6123], ["N", 0.7872, 0.8421, 0.8424], ["Hf", 0.9194, 0.1994, 0.739], ["O", 0.2917, 0.7905, 0.5008], ["Hf", 0.0646, 0.1143, 0.5406], ["Mg", 0.1452, 0.7239, 0.8114], ["Mg", 0.7491, 0.2808, 0.822], ["O", 0.1495, 0.3161, 0.9011], ["O", 0.2615, 0.755, 0.8697], ["N", 0.8673, 0.8518, 0.9682], ["Mg", 0.0974, 0.773, 0.6421], ["O", 0.3252, 0.0017, 0.6971], ["O", 0.2268, 0.0433, 0.5518], ["Hf", 0.2858, 0.6069, 0.7244], ["O", 0.5453, 0.1982, 0.963], ["Hf", 0.6446, 0.7482, 0.7088], ["O", 0.8434, 0.5534, 0.7639], ["O", 0.4603, 0.5296, 0.5055], ["Hf", 0.4103, 0.8236, 0.8253], ["N", 0.7699, 0.2629, 0.6088], ["O", 0.3964, 0.6447, 0.674], ["O", 0.4641, 0.7513, 0.9423], ["Hf", 0.7324, 0.2119, 0.9458], ["O", 0.052, 0.9229, 0.6784], ["N", 0.1306, 0.15, 0.8426], ["Hf", 0.3194, 0.1147, 0.8328], ["O", 0.4587, 0.4842, 0.8741], ["N", 0.4585, 0.0271, 0.5217], ["O", 0.4973, 0.7866, 0.5699], ["Hf", 0.1716, 0.9407, 0.7324], ["Hf", 0.3671, 0.1861, 0.5488], ["O", 0.3436, 0.2531, 0.7019], ["O", 0.6369, 0.6403, 0.4756], ["Hf", 0.9357, 0.1732, 0.627], ["Hf", 0.6116, 0.404, 0.6058], ["O", 0.5326, 0.8628, 0.6766], ["Mg", 0.4417, 0.0872, 0.9256], ["O", 0.5873, 0.101, 0.6286], ["N", 0.5515, 0.7051, 0.8451], ["N", 0.6219, 0.6106, 0.9737], ["Mg", 0.4539, 0.0104, 0.7467], ["O", 0.237, 0.4967, 0.5836], ["O", 0.1114, 0.6082, 0.7617], ["N", 0.8119, 0.2586, 0.5132], ["O", 0.7179, 0.985, 0.5656], ["N", 0.1204, 0.123, 0.978], ["Hf", 0.3221, 0.3861, 0.9072], ["Hf", 0.3364, 0.8875, 0.5556], ["Mg", 0.3456, 0.6155, 0.6123], ["O", 0.7157, 0.0296, 0.9474], ["N", 0.8392, 0.0969, 0.6867], ["O", 0.2561, 0.778, 0.6059], ["O", 0.7486, 0.4083, 0.9602], ["N", 0.8365, 0.1161, 0.7933], ["Hf", 0.0622, 0.1494, 0.9133], ["Hf", 0.7383, 0.6694, 0.8174], ["O", 0.0134, 0.7112, 0.8591], ["Mg", 0.3553, 0.8317, 0.6628], ["N", 0.6174, 0.3706, 0.7811]]}, "structure_after_r2scan": {"lattice_angstrom": [[10.88, 0.0, 0.0], [0.0, 10.88, 0.0], [0.0, 0.0, 29.794]], "sites_fractional": [["Si", 0.0118, 0.008, 0.4498], ["Si", 0.2225, 0.2301, 0.4547], ["Si", 0.0296, 0.5221, 0.4578], ["Si", 0.2414, 0.7251, 0.4565], ["Si", 0.519, 0.0384, 0.4693], ["Si", 0.7514, 0.2309, 0.4603], ["Si", 0.515, 0.5258, 0.4559], ["Si", 0.7331, 0.7338, 0.4567], ["Si", 0.1221, 0.3756, 0.4099], ["Si", 0.3773, 0.1243, 0.4148], ["Si", 0.1291, 0.8652, 0.4111], ["Si", 0.3814, 0.6294, 0.4078], ["Si", 0.6336, 0.3759, 0.4165], ["Si", 0.8731, 0.1239, 0.4083], ["Si", 0.6162, 0.8828, 0.4181], ["Si", 0.8805, 0.6277, 0.4133], ["Si", 0.9989, 0.2502, 0.364], ["Si", 0.2543, 0.9992, 0.3667], ["Si", 0.999, 0.7504, 0.3647], ["Si", 0.2519, 0.4998, 0.3649], ["Si", 0.502, 0.2533, 0.3681], ["Si", 0.7444, 0.9959, 0.3663], ["Si", 0.5046, 0.7583, 0.3653], ["Si", 0.7523, 0.4995, 0.3671], ["Si", 0.125, 0.125, 0.3195], ["Si", 0.375, 0.375, 0.3195], ["Si", 0.125, 0.625, 0.3195], ["Si", 0.375, 0.875, 0.3195], ["Si", 0.625, 0.125, 0.3195], ["Si", 0.875, 0.375, 0.3195], ["Si", 0.625, 0.625, 0.3195], ["Si", 0.875, 0.875, 0.3195], ["Si", 0.0, 0.0, 0.2739], ["Si", 0.25, 0.25, 0.2739], ["Si", 0.0, 0.5, 0.2739], ["Si", 0.25, 0.75, 0.2739], ["Si", 0.5, 0.0, 0.2739], ["Si", 0.75, 0.25, 0.2739], ["Si", 0.5, 0.5, 0.2739], ["Si", 0.75, 0.75, 0.2739], ["Si", 0.125, 0.375, 0.2282], ["Si", 0.375, 0.125, 0.2282], ["Si", 0.125, 0.875, 0.2282], ["Si", 0.375, 0.625, 0.2282], ["Si", 0.625, 0.375, 0.2282], ["Si", 0.875, 0.125, 0.2282], ["Si", 0.625, 0.875, 0.2282], ["Si", 0.875, 0.625, 0.2282], ["Si", 0.0, 0.25, 0.1826], ["Si", 0.25, 0.0, 0.1826], ["Si", 0.0, 0.75, 0.1826], ["Si", 0.25, 0.5, 0.1826], ["Si", 0.5, 0.25, 0.1826], ["Si", 0.75, 0.0, 0.1826], ["Si", 0.5, 0.75, 0.1826], ["Si", 0.75, 0.5, 0.1826], ["Si", 0.125, 0.125, 0.1369], ["Si", 0.375, 0.375, 0.1369], ["Si", 0.125, 0.625, 0.1369], ["Si", 0.375, 0.875, 0.1369], ["Si", 0.625, 0.125, 0.1369], ["Si", 0.875, 0.375, 0.1369], ["Si", 0.625, 0.625, 0.1369], ["Si", 0.875, 0.875, 0.1369], ["Si", 0.0006, 0.9985, 0.0911], ["Si", 0.2442, 0.2562, 0.0916], ["Si", 0.0004, 0.5001, 0.089], ["Si", 0.2499, 0.75, 0.0898], ["Si", 0.5032, 0.997, 0.0896], ["Si", 0.7508, 0.2458, 0.0909], ["Si", 0.4961, 0.5038, 0.0935], ["Si", 0.753, 0.7468, 0.0883], ["Si", 0.1215, 0.3764, 0.0407], ["Si", 0.3735, 0.1309, 0.0497], ["Si", 0.1283, 0.8788, 0.044], ["Si", 0.3782, 0.6254, 0.0443], ["Si", 0.6198, 0.3769, 0.0508], ["Si", 0.868, 0.1124, 0.0435], ["Si", 0.624, 0.8679, 0.0404], ["Si", 0.8808, 0.6214, 0.0398], ["Si", 0.0098, 0.2223, 0.9995], ["Si", 0.2372, 0.0302, 0.0022], ["Si", 0.9908, 0.7738, 0.9958], ["Si", 0.2815, 0.4778, 0.9991], ["Si", 0.4786, 0.2727, 0.005], ["Si", 0.7727, 0.9574, 0.9926], ["Si", 0.5246, 0.7159, 0.9948], ["Si", 0.7223, 0.5079, 0.0021], ["O", 0.4129, 0.9665, 0.6158], ["Hf", 0.9218, 0.8347, 0.8992], ["Mg", 0.2695, 0.47, 0.5181], ["O", 0.2149, 0.4923, 0.8572], ["O", 0.4937, 0.1397, 0.7964], ["O", 0.1738, 0.4542, 0.6926], ["O", 0.7558, 0.8813, 0.6596], ["Hf", 0.8674, 0.4279, 0.9032], ["O", 0.157, 0.6023, 0.4744], ["N", 0.7534, 0.564, 0.8762], ["O", 0.4016, 0.4632, 0.7533], ["O", 0.9419, 0.3522, 0.8467], ["O", 0.2892, 0.2723, 0.7891], ["N", 0.9688, 0.027, 0.5879], ["N", 0.6275, 0.6312, 0.7644], ["N", 0.7973, 0.8576, 0.7506], ["Mg", 0.3371, 0.8499, 0.9199], ["Hf", 0.6766, 0.1565, 0.5477], ["O", 0.5509, 0.1471, 0.7104], ["Hf", 0.1376, 0.6229, 0.9031], ["O", 0.9779, 0.4747, 0.5054], ["Hf", 0.4065, 0.127, 0.6541], ["Hf", 0.8831, 0.9403, 0.6981], ["O", 0.391, 0.2203, 0.8861], ["O", 0.9835, 0.6537, 0.6791], ["N", 0.9983, 0.9919, 0.8862], ["O", 0.0779, 0.2453, 0.67], ["Hf", 0.6343, 0.6565, 0.5496], ["O", 0.3198, 0.9655, 0.7868], ["Hf", 0.1606, 0.3721, 0.6199], ["N", 0.6415, 0.1312, 0.4781], ["O", 0.5627, 0.8938, 0.7792], ["N", 0.2568, 0.2808, 0.5072], ["O", 0.864, 0.3802, 0.7131], ["Hf", 0.4765, 0.2845, 0.7557], ["Hf", 0.1884, 0.2744, 0.7256], ["O", 0.5161, 0.5543, 0.5879], ["O", 0.7311, 0.6244, 0.6788], ["Hf", 0.0009, 0.5277, 0.7285], ["O", 0.9688, 0.9665, 0.5016], ["O", 0.7339, 0.7562, 0.5926], ["N", 0.7524, 0.516, 0.5745], ["Hf", 0.5839, 0.6092, 0.9043], ["N", 0.3791, 0.3675, 0.9769], ["O", 0.223, 0.7765, 0.7045], ["N", 0.0813, 0.1116, 0.7482], ["Hf", 0.1233, 0.3414, 0.8336], ["N", 0.9343, 0.2434, 0.9467], ["O", 0.7301, 0.2668, 0.8873], ["Hf", 0.6043, 0.906, 0.6153], ["N", 0.0426, 0.269, 0.5774], ["O", 0.6212, 0.3828, 0.6721], ["O", 0.0026, 0.5194, 0.9252], ["N", 0.3598, 0.6879, 0.7849], ["Hf", 0.4874, 0.5594, 0.804], ["O", 0.7787, 0.7708, 0.5077], ["Hf", 0.7114, 0.4824, 0.7308], ["O", 0.1087, 0.1225, 0.4671], ["O", 0.056, 0.3577, 0.7658], ["Hf", 0.8949, 0.3878, 0.556], ["O", 0.4109, 0.9732, 0.8734], ["Hf", 0.8759, 0.88, 0.5579], ["Hf", 0.6901, 0.2073, 0.6689], ["Hf", 0.7284, 0.9602, 0.8002], ["O", 0.0737, 0.7505, 0.949], ["O", 0.087, 0.8803, 0.7888], ["O", 0.9701, 0.758, 0.5956], ["Hf", 0.8658, 0.6266, 0.6256], ["O", 0.5408, 0.2836, 0.5612], ["O", 0.2555, 0.5418, 0.9488], ["Hf", 0.0177, 0.0299, 0.8188], ["O", 0.322, 0.9894, 0.9587], ["O", 0.9784, 0.4806, 0.613], ["N", 0.309, 0.2367, 0.6122], ["N", 0.7928, 0.8485, 0.8471], ["Hf", 0.9253, 0.2149, 0.744], ["O", 0.2944, 0.7893, 0.5016], ["Hf", 0.0713, 0.1126, 0.5394], ["Mg", 0.1556, 0.7235, 0.8128], ["Mg", 0.7511, 0.2793, 0.8237], ["O", 0.165, 0.3116, 0.9036], ["O", 0.2686, 0.7562, 0.8702], ["N", 0.874, 0.8546, 0.9707], ["Mg", 0.1048, 0.7734, 0.6442], ["O", 0.3255, 0.0098, 0.6983], ["O", 0.2311, 0.0394, 0.5526], ["Hf", 0.2929, 0.6025, 0.7256], ["O", 0.5535, 0.1982, 0.9649], ["Hf", 0.6572, 0.7663, 0.7165], ["O", 0.8573, 0.5687, 0.7698], ["O", 0.4376, 0.5018, 0.5005], ["Hf", 0.4217, 0.8243, 0.8252], ["N", 0.7767, 0.2605, 0.6073], ["O", 0.3911, 0.6358, 0.6716], ["O", 0.472, 0.7519, 0.9439], ["Hf", 0.7407, 0.2107, 0.9474], ["O", 0.0545, 0.9227, 0.6799], ["N", 0.1451, 0.1484, 0.8439], ["Hf", 0.3354, 0.1154, 0.8325], ["O", 0.4727, 0.4839, 0.875], ["N", 0.4644, 0.0305, 0.5239], ["O", 0.5117, 0.7937, 0.5687], ["Hf", 0.1784, 0.9412, 0.7334], ["Hf", 0.3684, 0.1888, 0.5487], ["O", 0.3556, 0.2608, 0.7016], ["O", 0.6256, 0.6286, 0.4763], ["Hf", 0.9465, 0.1738, 0.6273], ["Hf", 0.6182, 0.4115, 0.603], ["O", 0.5321, 0.859, 0.6805], ["Mg", 0.4509, 0.0875, 0.9266], ["O", 0.589, 0.1038, 0.6268], ["N", 0.5604, 0.7082, 0.8469], ["N", 0.6265, 0.608, 0.976], ["Mg", 0.4646, 0.0072, 0.7445], ["O", 0.2432, 0.4951, 0.5826], ["O", 0.1261, 0.6047, 0.7645], ["N", 0.8142, 0.2579, 0.5128], ["O", 0.7209, 0.9826, 0.5674], ["N", 0.1246, 0.1221, 0.9807], ["Hf", 0.3339, 0.3865, 0.9082], ["Hf", 0.3446, 0.8871, 0.5559], ["Mg", 0.3551, 0.6148, 0.6082], ["O", 0.7193, 0.0281, 0.9476], ["N", 0.8465, 0.1233, 0.6898], ["O", 0.2626, 0.7779, 0.6057], ["O", 0.7581, 0.4068, 0.962], ["N", 0.8443, 0.1197, 0.7963], ["Hf", 0.0735, 0.1485, 0.9151], ["Hf", 0.7563, 0.6729, 0.8203], ["O", 0.0183, 0.7091, 0.8604], ["Mg", 0.3595, 0.8258, 0.6631], ["N", 0.6354, 0.3681, 0.7777]]}, "definitions": "The barrier for holes is the channel's valence edge less the insulator's, and that for electrons is the insulator's conduction edge less the channel's. By our own rule, the glass's valence edge passes over one filled level for every 20 anions, which in oxides usually puts it 0.2 to 0.7 eV under the highest, and with nitrogen can put it further. Its conduction edge passes over up to as many empty levels that are spread over fewer than ten atoms.", "run_times": ["r²SCAN and HSE06 on the channel's crystal in our DFT code (8 atoms): 26 s on 16 vCPUs (Intel Xeon).", "melt, quench and vibrations of the glass with PET-MAD, 6 runs (103 atoms): 2,665 to 5,043 s each on 4 vCPUs (AMD EPYC).", "r²SCAN relaxation of the glass in our DFT code, 6 runs (103 atoms): 160 to 564 s each on 16 vCPUs (AMD EPYC, Intel Xeon).", "levels of the glass in our DFT code, once with HSE06 and twice with dielectric-dependent PBE0, 6 runs (103 atoms): 505 to 885 s each on 16 vCPUs (AMD EPYC, Intel Xeon).", "melt and quench of the insulator on the channel with PET-MAD, 10 runs (220 atoms): 639 to 3,434 s each on 16 vCPUs (AMD EPYC, Intel Xeon).", "r²SCAN relaxation of the stack in our DFT code, 10 runs (220 atoms): 149 to 372 s each on 16 vCPUs (AMD EPYC, Intel Xeon)."]}